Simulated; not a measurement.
{"formula": "Ba3NiRu2O9", "space_group": "P6_3/mmc", "property": "electric field gradients and quadrupole couplings", "method": {"name": "r²SCAN+U (U = 2.4 eV on Ni)", "program": "our DFT code", "known_error": "In our tests on 74 crystals, none a known magnet or with a U, 83 quadrupole couplings lay typically 10% from the measured ones, but small ones can be far off, and in four salts with nearly degenerate d orbitals Fe's Mössbauer splittings were mostly 1.6 to 3 times too large."}, "notes": ["The gradients are for atoms at rest. Vzz is the tensor's principal value of largest size. A coupling is the size of eQVzz/h, for the isotope's tabulated quadrupole moment Q (Stone, IAEA, INDC(NDS)-0833, 2021). A site's number counts its element's sites in the structure's order.", "The gradient at Ni is less sure than the known error says. In our repeats of gradients over 0.3 × 10²¹ V/m² that passed our other checks, our DFT code's and VASP's sizes differed by over a quarter at 17 of 48 sites of Ni and 12 of 44 of Ir, against 4% of all others.", "The remaining notes are on the crystal's structure and ground state.", "A non-collinear magnetic order, of which none was calculated, may be lower.", "r²SCAN+U can choose the wrong magnetic order, or give one to a crystal that really has none."], "caution": "Some of these results are doubtful; see the notes after them.", "structure": {"cell": {"a": 5.757, "c": 14.155}, "sites": [["Ba", "2b", 0, 0, 0.25], ["Ba", "4f", "1/3", "2/3", 0.0889], ["Ni", "2a", 0, 0, 0], ["Ru", "4f", "1/3", "2/3", 0.6538], ["O", "6h", 0.5163, 0.0326, 0.25], ["O", "12k", 0.1708, 0.3416, 0.5832]], "relaxed_in": "r²SCAN+U (U = 2.4 eV on Ni)", "starting_structure": "a calculated one from the Materials Project"}, "values": {"sites": {"Ba1": {"Vzz_1e21_V_per_m2": -1.05, "asymmetry": 0.56, "isotope": "137Ba", "quadrupole_coupling_size_MHz": 6.0, "highest_NQR_line_MHz": 3.15}, "Ba2": {"Vzz_1e21_V_per_m2": 3.57, "asymmetry": 0.28, "isotope": "137Ba", "quadrupole_coupling_size_MHz": 20.4, "highest_NQR_line_MHz": 10.3}, "Ni": {"Vzz_1e21_V_per_m2": -0.54, "asymmetry": 0.89, "isotope": "61Ni", "quadrupole_coupling_size_MHz": 2.12, "highest_NQR_line_MHz": 1.19}, "Ru": {"Vzz_1e21_V_per_m2": -0.96, "asymmetry": 0.25, "isotope": "101Ru", "quadrupole_coupling_size_MHz": 10.7, "highest_NQR_line_MHz": 3.18}, "O1": {"Vzz_1e21_V_per_m2": -6.8, "asymmetry": 0.15, "Vzz_axis": "at right angles to c", "isotope": "17O", "quadrupole_coupling_size_MHz": 4.21, "highest_NQR_line_MHz": 1.26}, "O2": {"Vzz_1e21_V_per_m2": 8.29, "asymmetry": 0.06, "Vzz_axis": "along its bonds to Ni and Ru", "isotope": "17O", "quadrupole_coupling_size_MHz": 5.13, "highest_NQR_line_MHz": 1.54}}}, "ground_state": {"method": "r²SCAN+U", "program": "our DFT code", "energy_above_hull_meV_per_atom": 0, "magnetic_order": "antiferromagnetic"}, "notes_on_the_results": {"notes": ["By Löwdin's projections, O1's p orbital along the axis of Vzz holds 1.74 electrons, and the two across it 1.59 each on average; O2's p orbital along the axis of Vzz holds 1.54 electrons, and the two across it 1.71 each on average. These counts move charge from anions to cations, so they compare only between sites with like neighbours, and to about 0.03 electron. In our tests an imbalance of under 0.2 electron followed the gradient poorly.", "The gradients are those of the magnetic state, whose order, uneven filling of the orbitals or slight distortion can give a site a gradient or an asymmetry that the structure's symmetry forbids. Where it makes a site's atoms differ, the largest is given. Vzz runs from +8.03 to +8.29 at O2. An NQR line leaves out the hyperfine field of that order, which would split it.", "Where the asymmetry is near 1, Vzz's sign and axis say little.", "The remaining notes are on the crystal's structure and ground state.", "In its magnetic order, a distortion shifts atoms by up to 0.05 Å, which is averaged out in the structure that is given.", "The crystal has moments on Ru, which has no U, and in our tests on such compounds the gap in r²SCAN+U was typically a third of HSE06's.", "The ground state leaves out spin–orbit coupling, which is strong on Ru, and can change or remove the moments, and with them the order and any gap."]}, "run_times": {"this_property": ["Our DFT code, r²SCAN+U single point with electric field gradients (60 atoms, 72 k-points, spin-polarised): 2.8 min on 16 vCPUs (AMD EPYC).", "Our DFT code, r²SCAN+U single point (60 atoms, 72 k-points, spin-polarised): 5.0 min on 16 vCPUs (Intel Xeon).", "Together these used 2.1 vCPU-hours."]}}